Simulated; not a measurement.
{"formula": "CrTiTe4", "space_group": "P2/m", "property": "magnetic ground state among collinear orders", "method": {"name": "r²SCAN+rVV10", "program": "our DFT code", "known_error": "On metals of V to Ni other than oxides and halides in our tests, it told rightly whether a magnet has a net moment or is an antiferromagnet in 82 of 96, made strong magnets' net moments 14% too large on average, and gave moments to 13 of 22 that have no magnetic order. Its competing phases and elements may have used any of our builds. Put on one zero, their energies agreed within 0.13 meV per atom in nine of ten, but about one magnetic run in fifty ended in another state."}, "notes": ["The moments are spins alone, and a site's is that within a sphere whose radius is about 0.4 of its atom's shortest bond.", "A label such as Te1 counts that element's sites, in the structure's order.", "The values with spin–orbit coupling rest on a further run, with no atom moved and the spins started along c. All the others leave it out.", "Plain r²SCAN's moments in the antiferromagnetic metals that we tested were about right where the measured ones are large, but 1 to 2 μB too high where those are about 2 μB or less. Plain r²SCAN also gives moments, small or large, to many metals that have no magnetic order."], "caution": "Some of these results are doubtful; see the notes after them.", "values": {"magnetic_order": "antiferromagnetic", "kind_of_order_is_decided_in_this_method": true, "net_moment_μB_per_formula_unit": 0.0, "site_moments_μB": {"Cr": [2.98, -2.98], "Te1": [0.04, -0.04], "Te2": [0.09, -0.09]}, "with_spin_orbit": {"sizes_of_spin_moments_μB": {"Cr": 2.99}}, "without_it_on_the_same_k_points": {"sizes_of_spin_moments_μB": {"Cr": 2.98}}, "list_of_orders": [{"order": "the ground state's order (spins opposed in none of the Cr–Cr pairs at 3.78 Å, all at 6.42 Å and none at 7.13 Å)", "energy_meV_per_magnetic_atom": -12.0}, {"order": "spins opposed in none of the Cr–Cr pairs at 3.78 Å, all at 6.42 Å and all at 7.13 Å", "energy_meV_per_magnetic_atom": -11.2}, {"order": "spins opposed in none of the Cr–Cr pairs at 3.78 Å, half at 6.42 Å and none at 7.13 Å", "energy_meV_per_magnetic_atom": -10.4}, {"order": "spins opposed in all of the Cr–Cr pairs at 3.78 Å, none at 6.42 Å and none at 7.13 Å", "energy_meV_per_magnetic_atom": -4.1}, {"order": "parallel spins", "energy_meV_per_magnetic_atom": 0}]}, "structure": {"cell": {"a": 6.434, "b": 3.76, "c": 7.141, "beta": 107.63}, "sites": [["Cr", "1a", 0, 0, 0], ["Ti", "1e", 0.5, 0.5, 0], ["Te", "2m", 0.2465, 0, 0.7496], ["Te", "2n", 0.2438, 0.5, 0.2459]], "relaxed_in": "r²SCAN+rVV10", "starting_structure": "a calculated one from the Alexandria database"}, "ground_state": {"method": "r²SCAN+rVV10", "program": "our DFT code", "energy_above_hull_meV_per_atom": 23}, "repeats": [{"of": "relaxation and ground state", "report": ["VASP relaxed CrTiTe₄ again in r²SCAN+rVV10, from our DFT code's structure but with its own starting spins, with VASP's own PAW files and energies of the elements. Our DFT code's values are in brackets.", "It has space group P2/m, with a = 6.453 Å (6.434 Å), b = 3.770 Å (3.760 Å), c = 7.112 Å (7.141 Å), β = 107.05° (107.63°), and no atom shifted by more than 0.022 Å within the cell.", "Formation energy: −0.582 eV per atom (−0.583).", "Volume: 27.57 Å³ per atom (27.44).", "Gap: 0.00 eV (0.00).", "Net moment: 0.00 μB per formula unit (0.00).", "Largest site moment: 2.98 μB (2.98).", "Magnetism: undecided, since the lowest states are too close to rank with confidence. One has a net moment of 2.7 μB per formula unit, and the results here are for another, which is antiferromagnetic, with no net moment. Spins are parallel out to 3.77 Å, and opposed in all of the Cr–Cr pairs at 6.45 Å and in all at 7.11 Å. The spins form alternating (1 0 −1) layers, 5.4 Å apart. The moments within atomic spheres, whose radii are about 0.4 of each atom's shortest bond and so grow with it, are Cr ±2.98, Te1 ±0.04, Te2 ±0.09 μB.", "This is the lowest state found from 11 collinear starts. On the structure relaxed from parallel spins, rougher runs with fewer k-points give the states these energies in meV per Cr, by the share of Cr–Cr pairs that are opposed: this order (none at 3.79 Å, all at 6.43 Å and all at 7.14 Å), −7.2; none at 3.79 Å, all at 6.43 Å and none at 7.14 Å, −2.9; parallel, 0; none at 3.79 Å, none at 6.43 Å and all at 7.14 Å, +0.5; all at 3.79 Å, none at 6.43 Å and none at 7.14 Å, +3.5. With each relaxed and with the full k-points, this state lies 5.2 meV per Cr below parallel spins. The list leaves out further states, from +0.6 up."], "run_times": {"this_calculation": ["VASP, r²SCAN+rVV10 single point, 8 runs (6 atoms, light settings): from 2.3 min (32 k-points, spin-polarised) to 7.2 min (160 k-points, spin-polarised) on 4 vCPUs, summing to 38 min.", "VASP, r²SCAN+rVV10 single point, 9 runs (spin-polarised, light settings): from 4.0 min (12 atoms, 72 k-points) to 16 min (24 atoms, 40 k-points) on 16 vCPUs, summing to 72 min.", "The learned potential PET-OMat, finite-difference Hessian to precondition DFT's relaxation, 5 runs: from 8 s (12 atoms) to 12 s (6 atoms) on 4 vCPUs, summing to 50 s.", "VASP, r²SCAN+rVV10 relaxation, 4 runs (spin-polarised): from 7.9 min (6 atoms, 120 k-points, 4 steps) to 51 min (12 atoms, 72 k-points, 7 steps) on 16 vCPUs, summing to 96 min.", "VASP, r²SCAN+rVV10 relaxation (12 atoms, 140 k-points, spin-polarised, 3 steps): 23 min on 32 vCPUs (Intel Xeon).", "VASP, r²SCAN+rVV10 single point with band energies (12 atoms, 140 k-points, bands at 120 k-points, spin-polarised): 24 min on 16 vCPUs (AMD EPYC).", "Together these used 66 vCPU-hours."]}}], "notes_on_the_results": {"notes": ["By their coarse meshes of k-points, the list's energies can be several meV off.", "Another structure of this formula, one from Alexandria in space group C2/m, lies 9 meV per atom below the crystal.", "Spins are parallel out to 3.76 Å, and opposed in all of the Cr–Cr pairs at 6.43 Å and in none at 7.14 Å. The spins form alternating (100) layers, 6.1 Å apart.", "This is the lowest state found from 15 collinear starts. The list's distances and energies, per Cr, are from rougher runs with fewer k-points, on the structure relaxed from parallel spins. With the two compared states relaxed and with the full k-points, this state lies 5.1 meV per Cr below parallel spins. The list leaves out further states, from −3.0 up."]}}